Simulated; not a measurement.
{"formula": "Ba2N2Te", "space_group": "C2/m", "property": "electric field gradients and quadrupole couplings", "method": {"name": "r²SCAN+rVV10", "program": "dft", "known_error": "In our tests on 74 crystals, none a known magnet or with a U, 83 quadrupole couplings lay typically 10% from the measured ones, but small ones can be far off, and in four salts with nearly degenerate d orbitals Fe's Mössbauer splittings were mostly 1.6 to 3 times too large."}, "notes": ["The gradients are for atoms at rest. Vzz is the tensor's principal value of largest size. A coupling is the size of eQVzz/h, for the isotope's tabulated quadrupole moment Q (Stone, IAEA, INDC(NDS)-0833, 2021).", "Spin–orbit coupling is left out, which can move the gradients at and beside Te. In our tests it moved some heavy elements' by next to nothing, and Bi's in Bi₂Se₃ by over half.", "The gradients are those of the magnetic state, whose order, uneven filling of the orbitals or slight distortion can give a site a gradient or an asymmetry that the structure's symmetry forbids. Where it makes a site's atoms differ, the largest is given. An NQR line leaves out the hyperfine field of that order, which would split it.", "The remaining notes are on the crystal's structure and ground state.", "r²SCAN+rVV10 can choose the wrong magnetic order, or give one to a crystal that really has none."], "caution": "The crystal's structure or ground state is in some doubt; see the notes after the results.", "structure": {"cell": {"a": 8.045, "b": 4.528, "c": 8.226, "beta": 112.98}, "sites": [["Ba", "4i", 0.2207, 0, 0.7149], ["N", "4i", 0.4464, 0, 0.537], ["Te", "2a", 0, 0, 0]], "relaxed_in": "r²SCAN+rVV10", "starting_structure": "a calculated one from the Alexandria database"}, "values": {"sites": {"Ba": {"Vzz_1e21_V_per_m2": -8.2, "asymmetry": 0.76, "isotope": "137Ba", "quadrupole_coupling_size_MHz": 46.8, "highest_NQR_line_MHz": 25.5}, "N": {"Vzz_1e21_V_per_m2": -1.42, "asymmetry": 0.13, "Vzz_axis": "towards a neighbouring N", "isotope": "14N", "quadrupole_coupling_size_MHz": 0.7, "highest_NQR_line_MHz": 0.547}, "Te": {"Vzz_1e21_V_per_m2": 5.58, "asymmetry": 0.15}}}, "ground_state": {"method": "r²SCAN+rVV10", "program": "dft", "energy_above_hull_meV_per_atom": 60, "magnetic_order": "antiferromagnetic"}, "notes_on_the_results": {"notes": ["By Löwdin's projections, N's p orbital along the axis of Vzz holds 1.22 electrons, and the two across it 1.27 each on average. These counts move charge from anions to cations, so they compare only between sites with like neighbours, and to about 0.03 electron. In our tests an imbalance of under 0.2 electron followed the gradient poorly.", "The remaining notes are on the crystal's structure and ground state.", "In r²SCAN+rVV10, a gap as narrow as this crystal's is often half the real one, or less."]}, "run_times": {"this_property": ["r²SCAN+rVV10 single point with electric field gradients (10 atoms, 144 k-points, spin-polarised): 26 s on 16 vCPUs (AMD EPYC).", "r²SCAN+rVV10 single point (10 atoms, 144 k-points, spin-polarised): 24 s on 16 vCPUs (AMD EPYC).", "Together these used 13 vCPU-minutes."]}}